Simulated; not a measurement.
{"material": "amorphous Nb₀.₉Ti₀.₁O₂.₄₅ on SiGe", "family": "amorphous insulators on silicon, germanium and other cubic channels", "design": {"channel": "SiGe", "host": "Nb", "guest": "Ti", "share": 0.1, "nitrogen": 0}, "what": "one periodic stack of amorphous Nb₀.₉Ti₀.₁O₂.₄₅ and SiGe(001), with two interfaces", "formula": "Nb30Ti3Ge44O97Si44", "method": "A stack is periodic, with two abrupt interfaces on SiGe(001), and has no native oxide, interlayer, hydrogen or fixed charge. The insulator has just enough extra anions to take the electrons of the faces' cut bonds. The channel is an unstrained, ordered cell of eight atoms, and not a random alloy. The insulator was melted and quenched between the faces by the learned potential PET-MAD, with every mass set to 25 u, under restraints that keep the channel whole, its back bonds free of anions, the anions apart and the film unpolarised. Then r²SCAN relaxed it for up to about eight steps at one k-point, with the channel's inner planes held, and lined up the two sides by the potentials at their atoms. The insulator's edges are medians over 6 cells of the glass alone, which PET-MAD quenched and r²SCAN relaxed. They are from PBE0 with 1/ε∞ of exact exchange, in one snapshot of PET-MAD's zero-point and 300 K vibrations. The channel's edges are HSE06's at r²SCAN's lattice, with the valence edge raised as spin–orbit coupling raises r²SCAN's. The code is our DFT code, but for the channel's lattice and spin–orbit shift and the glass's ε∞, which are VASP's.", "check_against_measurements": {"summary": "This method failed its check, against internal photoemission from one group on 12 channels and photoemission from seven groups on silicon. Between channels, a change in the insulator's conduction edge over the channel's valence edge was 0.68 eV off (root mean square), where 0.5 was allowed and predicting no change gives 0.70. A change of insulator was 0.69 eV off for electrons, against 0.64, and 0.87 for holes, against 0.92. Without silica, both were about twice as far off as predicting no change. Against internal photoemission, the conduction edges of insulators other than silica lay 0.5 eV too low on silicon, on average, and 0.5 eV too high on germanium. Barriers for holes were 0.7 eV too high on average, and Al₂O₃'s and HfO₂'s on silicon 0.9 to 2.3 eV too high. Nine of the alloy channels weren't compared, SiGe among them. The channel's gap, which the barrier for electrons subtracts, is unchecked, as are the density, the permittivity and the bonds.", "properties": {}}, "caveats": ["The potential feels no long-range field, and it sets where the ions near the interface end up, and so the interface's dipole. Melting eight pairs again in r²SCAN moved their mean barriers by up to 0.7 eV, and the standard errors leave that out.", "A stack has a gap if r²SCAN gives it over 0.3 eV at its one k-point. The others are averaged in, and the mean is unsound if they are the majority.", "By our own rule, a cell is partly crystallised if its cations' strongest Bragg peak is over half a perfect crystal's. Glassy ones have 0.15 to 0.4 of it, and some lie between.", "The hybrid's gaps of these glasses can miss those of real films by about 2 eV either way. Silica's is 9.9 eV against a measured 8.9 (Afanas'ev and Stesmans, 2000)."], "this_stack": {"electron_barrier_ev": 0.272, "hole_barrier_ev": 4.249, "r2scan_gap_at_one_k_point_ev": 0.308}, "mean_of_all_stacks": {"electron_barrier_ev": 0.386, "hole_barrier_ev": 4.137, "percent_with_a_gap": 60.0}, "partly_crystallised": false, "strongest_bragg_peak_of_the_cations": 0.264, "mean_atom_of_the_channel_faces": {"bonds_to_insulator_anions": 2.062, "bonds_to_insulator_cations": 0.0, "bonds_along_the_face": 0.0, "share_with_under_four_bonds": 0.0}, "largest_force_left_ev_angstrom": 0.271, "quench_ps": 14.1, "structure_from_learned_potential": {"lattice_angstrom": [[11.106, 0.0, 0.0], [0.0, 11.106, 0.0], [0.0, 0.0, 38.758]], "sites_fractional": [["Si", 0.9736, 0.9923, 0.3552], ["Ge", 0.2647, 0.2767, 0.3545], ["Si", 0.0337, 0.5092, 0.359], ["Ge", 0.2154, 0.7483, 0.3649], ["Si", 0.5272, 0.0094, 0.3622], ["Ge", 0.7362, 0.2192, 0.3567], ["Si", 0.4765, 0.4768, 0.3609], ["Ge", 0.7763, 0.7845, 0.3509], ["Si", 0.1279, 0.385, 0.3179], ["Ge", 0.3867, 0.1198, 0.3255], ["Si", 0.1165, 0.8808, 0.3231], ["Ge", 0.3782, 0.6355, 0.3282], ["Si", 0.6192, 0.3737, 0.3251], ["Ge", 0.8749, 0.1234, 0.317], ["Si", 0.6202, 0.8866, 0.3197], ["Ge", 0.8875, 0.6186, 0.324], ["Si", 0.005, 0.2528, 0.2857], ["Ge", 0.2495, 0.0032, 0.2886], ["Si", 0.0038, 0.749, 0.2869], ["Ge", 0.2563, 0.5129, 0.2864], ["Si", 0.5024, 0.2491, 0.2876], ["Ge", 0.7462, 0.0005, 0.2833], ["Si", 0.5021, 0.7501, 0.288], ["Ge", 0.7469, 0.5001, 0.2888], ["Si", 0.1223, 0.125, 0.2507], ["Ge", 0.3778, 0.375, 0.2507], ["Si", 0.1223, 0.625, 0.2507], ["Ge", 0.3778, 0.875, 0.2507], ["Si", 0.6223, 0.125, 0.2507], ["Ge", 0.8778, 0.375, 0.2507], ["Si", 0.6223, 0.625, 0.2507], ["Ge", 0.8778, 0.875, 0.2507], ["Si", 0.0027, 0.0, 0.2149], ["Ge", 0.2472, 0.25, 0.2149], ["Si", 0.0027, 0.5, 0.2149], ["Ge", 0.2472, 0.75, 0.2149], ["Si", 0.5027, 0.0, 0.2149], ["Ge", 0.7472, 0.25, 0.2149], ["Si", 0.5027, 0.5, 0.2149], ["Ge", 0.7472, 0.75, 0.2149], ["Si", 0.1223, 0.375, 0.1791], ["Ge", 0.3778, 0.125, 0.1791], ["Si", 0.1223, 0.875, 0.1791], ["Ge", 0.3778, 0.625, 0.1791], ["Si", 0.6223, 0.375, 0.1791], ["Ge", 0.8778, 0.125, 0.1791], ["Si", 0.6223, 0.875, 0.1791], ["Ge", 0.8778, 0.625, 0.1791], ["Si", 0.0027, 0.25, 0.1433], ["Ge", 0.2472, 0.0, 0.1433], ["Si", 0.0027, 0.75, 0.1433], ["Ge", 0.2472, 0.5, 0.1433], ["Si", 0.5027, 0.25, 0.1433], ["Ge", 0.7472, 0.0, 0.1433], ["Si", 0.5027, 0.75, 0.1433], ["Ge", 0.7472, 0.5, 0.1433], ["Si", 0.1223, 0.125, 0.1075], ["Ge", 0.3778, 0.375, 0.1075], ["Si", 0.1223, 0.625, 0.1075], ["Ge", 0.3778, 0.875, 0.1075], ["Si", 0.6223, 0.125, 0.1075], ["Ge", 0.8778, 0.375, 0.1075], ["Si", 0.6223, 0.625, 0.1075], ["Ge", 0.8778, 0.875, 0.1075], ["Si", 0.0032, 0.9972, 0.0718], ["Ge", 0.242, 0.2583, 0.0711], ["Si", 0.9965, 0.5054, 0.0727], ["Ge", 0.249, 0.7533, 0.0696], ["Si", 0.5004, 0.0002, 0.0715], ["Ge", 0.7439, 0.2554, 0.073], ["Si", 0.4966, 0.5066, 0.0703], ["Ge", 0.7462, 0.7531, 0.0709], ["Si", 0.109, 0.3836, 0.0353], ["Ge", 0.3829, 0.1363, 0.0383], ["Si", 0.126, 0.8823, 0.0335], ["Ge", 0.3811, 0.6381, 0.0306], ["Si", 0.6249, 0.3842, 0.0371], ["Ge", 0.8761, 0.1274, 0.0405], ["Si", 0.6174, 0.8783, 0.0339], ["Ge", 0.9038, 0.6542, 0.0374], ["Si", 0.0042, 0.2329, 0.0031], ["Ge", 0.2328, 0.042, 0.0014], ["Si", 0.045, 0.7729, 0.9869], ["Ge", 0.2141, 0.5344, 0.0002], ["Si", 0.5228, 0.2401, 0.0033], ["Ge", 0.7304, 0.0307, 0.0027], ["Si", 0.5339, 0.7408, 0.9928], ["Ge", 0.7495, 0.5367, 0.0085], ["O", 0.8326, 0.2456, 0.3924], ["Nb", 0.6476, 0.6128, 0.7781], ["Nb", 0.2146, 0.777, 0.6283], ["O", 0.5579, 0.8049, 0.5675], ["O", 0.1979, 0.142, 0.5067], ["O", 0.8505, 0.747, 0.67], ["O", 0.0712, 0.9955, 0.4612], ["O", 0.8972, 0.4882, 0.8602], ["O", 0.1213, 0.6167, 0.3712], ["O", 0.9035, 0.8118, 0.979], ["O", 0.0018, 0.2936, 0.5164], ["O", 0.9212, 0.2919, 0.8991], ["O", 0.225, 0.0493, 0.8812], ["O", 0.794, 0.7995, 0.5049], ["O", 0.6969, 0.2988, 0.9287], ["O", 0.5086, 0.8727, 0.8565], ["O", 0.9723, 0.0662, 0.9239], ["O", 0.7686, 0.5582, 0.446], ["Nb", 0.2316, 0.3639, 0.8159], ["O", 0.0435, 0.8091, 0.623], ["Nb", 0.7556, 0.6418, 0.4915], ["O", 0.5363, 0.145, 0.8494], ["O", 0.5196, 0.6054, 0.5972], ["O", 0.1781, 0.7489, 0.8516], ["Nb", 0.4599, 0.8194, 0.9059], ["O", 0.5377, 0.5307, 0.3967], ["Nb", 0.6989, 0.7448, 0.6902], ["O", 0.2339, 0.788, 0.5746], ["Nb", 0.9423, 0.5461, 0.8146], ["O", 0.3132, 0.6463, 0.7261], ["O", 0.2291, 0.6256, 0.6316], ["O", 0.9479, 0.0352, 0.5228], ["O", 0.874, 0.6989, 0.8405], ["Nb", 0.5201, 0.6571, 0.552], ["Nb", 0.5413, 0.765, 0.6219], ["O", 0.4666, 0.9196, 0.3873], ["O", 0.1128, 0.1446, 0.9915], ["Nb", 0.489, 0.0068, 0.8281], ["O", 0.7008, 0.6419, 0.7262], ["O", 0.1794, 0.2137, 0.7942], ["O", 0.643, 0.5859, 0.5237], ["Nb", 0.1582, 0.7917, 0.8007], ["O", 0.9125, 0.2587, 0.9712], ["O", 0.0351, 0.7833, 0.5349], ["O", 0.5162, 0.4861, 0.9431], ["Nb", 0.997, 0.451, 0.534], ["O", 0.2995, 0.7951, 0.9121], ["O", 0.2546, 0.4318, 0.766], ["Nb", 0.852, 0.1839, 0.9293], ["O", 0.8127, 0.575, 0.7836], ["O", 0.4158, 0.8882, 0.7302], ["O", 0.8468, 0.8786, 0.5794], ["O", 0.7846, 0.4881, 0.9652], ["Nb", 0.0529, 0.1395, 0.4931], ["O", 0.1711, 0.2562, 0.391], ["Nb", 0.645, 0.6321, 0.4218], ["O", 0.9439, 0.4452, 0.5751], ["O", 0.1111, 0.95, 0.8164], ["Nb", 0.1317, 0.7731, 0.8965], ["O", 0.1089, 0.4669, 0.8263], ["Ti", 0.56, 0.9009, 0.7498], ["O", 0.6659, 0.8906, 0.7136], ["Nb", 0.361, 0.3771, 0.9345], ["O", 0.1402, 0.5537, 0.5336], ["O", 0.4349, 0.298, 0.9751], ["O", 0.1733, 0.8447, 0.7539], ["Ti", 0.2771, 0.8069, 0.7192], ["O", 0.0153, 0.0816, 0.3857], ["O", 0.2457, 0.2534, 0.9288], ["Nb", 0.0041, 0.2479, 0.4034], ["O", 0.4579, 0.9871, 0.911], ["O", 0.357, 0.4554, 0.8906], ["O", 0.6836, 0.8472, 0.632], ["O", 0.8121, 0.8064, 0.9105], ["Nb", 0.3236, 0.1044, 0.9165], ["O", 0.7444, 0.2588, 0.8488], ["Nb", 0.1658, 0.1062, 0.833], ["O", 0.0094, 0.1718, 0.8429], ["O", 0.0127, 0.8795, 0.8884], ["O", 0.0436, 0.6744, 0.7935], ["O", 0.262, 0.4801, 0.9593], ["O", 0.1071, 0.6413, 0.9834], ["O", 0.622, 0.1434, 0.9893], ["O", 0.5906, 0.4041, 0.8787], ["O", 0.7244, 0.5876, 0.8997], ["Nb", 0.1206, 0.838, 0.451], ["O", 0.2851, 0.0244, 0.958], ["Nb", 0.8659, 0.6633, 0.8858], ["O", 0.3724, 0.6505, 0.5303], ["O", 0.9905, 0.7522, 0.4533], ["Nb", 0.2043, 0.7112, 0.5339], ["O", 0.5127, 0.782, 0.9525], ["O", 0.7133, 0.7359, 0.3916], ["O", 0.7991, 0.0146, 0.9607], ["Nb", 0.3513, 0.5637, 0.7669], ["O", 0.9914, 0.4204, 0.3895], ["O", 0.3064, 0.6993, 0.7946], ["O", 0.0844, 0.8396, 0.9486], ["O", 0.726, 0.1096, 0.9002], ["O", 0.5958, 0.7725, 0.7776], ["Nb", 0.4827, 0.5147, 0.86], ["Nb", 0.8972, 0.3037, 0.8486], ["O", 0.5154, 0.5253, 0.7586], ["O", 0.4878, 0.6618, 0.8827], ["Nb", 0.9051, 0.8802, 0.5356], ["Ti", 0.6157, 0.2199, 0.8863], ["O", 0.5972, 0.5725, 0.8224], ["O", 0.9137, 0.379, 0.8039], ["O", 0.3789, 0.4689, 0.8202], ["O", 0.6275, 0.1123, 0.3725], ["O", 0.5638, 0.6836, 0.6652], ["O", 0.0255, 0.64, 0.9042], ["O", 0.1995, 0.81, 0.4074], ["O", 0.6384, 0.6412, 0.9921], ["O", 0.3969, 0.838, 0.6266], ["O", 0.8807, 0.8898, 0.369], ["O", 0.2185, 0.7875, 0.49], ["Nb", 0.9169, 0.9064, 0.9361], ["Nb", 0.8807, 0.8606, 0.6308], ["O", 0.8961, 0.0009, 0.6471], ["O", 0.4612, 0.2234, 0.9097], ["O", 0.8816, 0.549, 0.5084], ["O", 0.5647, 0.0133, 0.7837], ["O", 0.3733, 0.3823, 0.3719], ["O", 0.224, 0.832, 0.6765], ["O", 0.2555, 0.2588, 0.8522], ["Nb", 0.6701, 0.4648, 0.9306], ["O", 0.6055, 0.705, 0.4623], ["O", 0.0142, 0.2349, 0.4497], ["O", 0.3314, 0.0272, 0.8185]]}, "structure_after_r2scan": {"lattice_angstrom": [[11.106, 0.0, 0.0], [0.0, 11.106, 0.0], [0.0, 0.0, 38.758]], "sites_fractional": [["Si", 0.9687, 0.9863, 0.3545], ["Ge", 0.2619, 0.2741, 0.3545], ["Si", 0.0295, 0.4994, 0.3581], ["Ge", 0.2049, 0.7377, 0.3641], ["Si", 0.5253, 0.0017, 0.3619], ["Ge", 0.7295, 0.2141, 0.3571], ["Si", 0.4711, 0.4749, 0.3623], ["Ge", 0.7783, 0.7792, 0.3478], ["Si", 0.1277, 0.3795, 0.3175], ["Ge", 0.3836, 0.1178, 0.3268], ["Si", 0.1142, 0.8767, 0.3232], ["Ge", 0.3767, 0.6341, 0.3292], ["Si", 0.6153, 0.3716, 0.3265], ["Ge", 0.8709, 0.1228, 0.3176], ["Si", 0.6209, 0.8831, 0.3194], ["Ge", 0.8873, 0.6135, 0.3231], ["Si", 0.0024, 0.2504, 0.2854], ["Ge", 0.2487, 0.0011, 0.2886], ["Si", 0.0025, 0.7464, 0.2864], ["Ge", 0.2549, 0.5113, 0.2865], ["Si", 0.4994, 0.2467, 0.2881], ["Ge", 0.7451, 0.9987, 0.2829], ["Si", 0.5004, 0.7488, 0.2877], ["Ge", 0.7439, 0.4961, 0.2886], ["Si", 0.1223, 0.125, 0.2507], ["Ge", 0.3778, 0.375, 0.2507], ["Si", 0.1223, 0.625, 0.2507], ["Ge", 0.3778, 0.875, 0.2507], ["Si", 0.6223, 0.125, 0.2507], ["Ge", 0.8778, 0.375, 0.2507], ["Si", 0.6223, 0.625, 0.2507], ["Ge", 0.8778, 0.875, 0.2507], ["Si", 0.0027, 0.0, 0.2149], ["Ge", 0.2472, 0.25, 0.2149], ["Si", 0.0027, 0.5, 0.2149], ["Ge", 0.2472, 0.75, 0.2149], ["Si", 0.5027, 0.0, 0.2149], ["Ge", 0.7472, 0.25, 0.2149], ["Si", 0.5027, 0.5, 0.2149], ["Ge", 0.7472, 0.75, 0.2149], ["Si", 0.1223, 0.375, 0.1791], ["Ge", 0.3778, 0.125, 0.1791], ["Si", 0.1223, 0.875, 0.1791], ["Ge", 0.3778, 0.625, 0.1791], ["Si", 0.6223, 0.375, 0.1791], ["Ge", 0.8778, 0.125, 0.1791], ["Si", 0.6223, 0.875, 0.1791], ["Ge", 0.8778, 0.625, 0.1791], ["Si", 0.0027, 0.25, 0.1433], ["Ge", 0.2472, 0.0, 0.1433], ["Si", 0.0027, 0.75, 0.1433], ["Ge", 0.2472, 0.5, 0.1433], ["Si", 0.5027, 0.25, 0.1433], ["Ge", 0.7472, 0.0, 0.1433], ["Si", 0.5027, 0.75, 0.1433], ["Ge", 0.7472, 0.5, 0.1433], ["Si", 0.1223, 0.125, 0.1075], ["Ge", 0.3778, 0.375, 0.1075], ["Si", 0.1223, 0.625, 0.1075], ["Ge", 0.3778, 0.875, 0.1075], ["Si", 0.6223, 0.125, 0.1075], ["Ge", 0.8778, 0.375, 0.1075], ["Si", 0.6223, 0.625, 0.1075], ["Ge", 0.8778, 0.875, 0.1075], ["Si", 0.0062, 0.9941, 0.0717], ["Ge", 0.2443, 0.2538, 0.0708], ["Si", 0.0001, 0.5006, 0.0723], ["Ge", 0.2507, 0.7512, 0.0693], ["Si", 0.5017, 0.9969, 0.0716], ["Ge", 0.7466, 0.2525, 0.0733], ["Si", 0.4977, 0.5043, 0.0706], ["Ge", 0.7498, 0.7495, 0.0709], ["Si", 0.1109, 0.3755, 0.0343], ["Ge", 0.3836, 0.1294, 0.0375], ["Si", 0.1274, 0.8766, 0.0321], ["Ge", 0.3823, 0.6325, 0.0301], ["Si", 0.6249, 0.3796, 0.0376], ["Ge", 0.8791, 0.124, 0.0403], ["Si", 0.6197, 0.8727, 0.0341], ["Ge", 0.9037, 0.6448, 0.0364], ["Si", 0.0089, 0.2225, 0.002], ["Ge", 0.2378, 0.0322, 0.9994], ["Si", 0.0376, 0.7543, 0.9898], ["Ge", 0.219, 0.5235, 0.0004], ["Si", 0.5278, 0.2324, 0.0044], ["Ge", 0.7334, 0.0236, 0.0043], ["Si", 0.5374, 0.7335, 0.9938], ["Ge", 0.7474, 0.5284, 0.009], ["O", 0.8292, 0.2349, 0.3929], ["Nb", 0.6523, 0.5624, 0.7767], ["Nb", 0.2308, 0.7272, 0.629], ["O", 0.5792, 0.7915, 0.5677], ["O", 0.2058, 0.1302, 0.5008], ["O", 0.8637, 0.6982, 0.6722], ["O", 0.0626, 0.9637, 0.4648], ["O", 0.9022, 0.4424, 0.8577], ["O", 0.1185, 0.6036, 0.3725], ["O", 0.8968, 0.7964, 0.98], ["O", 0.0148, 0.2828, 0.5176], ["O", 0.9339, 0.2529, 0.8973], ["O", 0.197, 0.9983, 0.884], ["O", 0.8185, 0.8035, 0.5114], ["O", 0.7102, 0.2789, 0.9264], ["O", 0.5456, 0.8351, 0.8593], ["O", 0.9644, 0.0316, 0.9199], ["O", 0.7708, 0.5473, 0.4415], ["Nb", 0.2488, 0.3078, 0.824], ["O", 0.0619, 0.7695, 0.6266], ["Nb", 0.8044, 0.6601, 0.482], ["O", 0.5427, 0.1139, 0.8483], ["O", 0.5494, 0.5776, 0.5877], ["O", 0.1864, 0.7229, 0.8551], ["Nb", 0.4615, 0.794, 0.9063], ["O", 0.5282, 0.5306, 0.3985], ["Nb", 0.7072, 0.6927, 0.6887], ["O", 0.2494, 0.7438, 0.5761], ["Nb", 0.9485, 0.4925, 0.8142], ["O", 0.3185, 0.5882, 0.7296], ["O", 0.2368, 0.5752, 0.6321], ["O", 0.966, 0.0326, 0.5278], ["O", 0.8806, 0.6618, 0.8389], ["Nb", 0.5485, 0.6533, 0.5445], ["Nb", 0.5631, 0.7205, 0.6187], ["O", 0.4662, 0.912, 0.3876], ["O", 0.1174, 0.1349, 0.9902], ["Nb", 0.4998, 0.9642, 0.8322], ["O", 0.7038, 0.5897, 0.7253], ["O", 0.2001, 0.1634, 0.8001], ["O", 0.6742, 0.6064, 0.5165], ["Nb", 0.1715, 0.7384, 0.8028], ["O", 0.918, 0.2387, 0.969], ["O", 0.0633, 0.7827, 0.5362], ["O", 0.5266, 0.4651, 0.9402], ["Nb", 0.0019, 0.4426, 0.5322], ["O", 0.3022, 0.7566, 0.9153], ["O", 0.2566, 0.3798, 0.7725], ["Nb", 0.8533, 0.1576, 0.9292], ["O", 0.8152, 0.5247, 0.7845], ["O", 0.42, 0.8334, 0.7328], ["O", 0.8741, 0.864, 0.5853], ["O", 0.785, 0.4685, 0.9668], ["Nb", 0.0557, 0.1307, 0.493], ["O", 0.1658, 0.2461, 0.3904], ["Nb", 0.6471, 0.63, 0.4207], ["O", 0.9391, 0.4446, 0.5723], ["O", 0.1127, 0.8984, 0.8149], ["Nb", 0.1335, 0.7405, 0.8998], ["O", 0.1205, 0.3992, 0.8342], ["Ti", 0.5657, 0.8548, 0.7504], ["O", 0.6671, 0.8362, 0.7129], ["Nb", 0.365, 0.3584, 0.9351], ["O", 0.1536, 0.5367, 0.534], ["O", 0.4413, 0.2849, 0.9746], ["O", 0.1788, 0.7859, 0.7557], ["Ti", 0.2848, 0.7481, 0.7213], ["O", 0.0113, 0.0703, 0.3864], ["O", 0.246, 0.2376, 0.9289], ["Nb", 0.9995, 0.2363, 0.4029], ["O", 0.4321, 0.9601, 0.9004], ["O", 0.3606, 0.4248, 0.8894], ["O", 0.702, 0.8023, 0.6342], ["O", 0.7934, 0.784, 0.912], ["Nb", 0.3109, 0.0894, 0.9115], ["O", 0.7545, 0.2201, 0.8484], ["Nb", 0.1664, 0.0448, 0.8354], ["O", 0.0127, 0.1177, 0.8423], ["O", 0.9902, 0.821, 0.8877], ["O", 0.0651, 0.6123, 0.7971], ["O", 0.272, 0.4673, 0.9594], ["O", 0.113, 0.6296, 0.9827], ["O", 0.6281, 0.1377, 0.99], ["O", 0.5979, 0.3769, 0.8776], ["O", 0.7467, 0.5604, 0.8983], ["Nb", 0.0955, 0.8106, 0.4513], ["O", 0.2897, 0.017, 0.9549], ["Nb", 0.878, 0.6573, 0.8848], ["O", 0.3925, 0.6547, 0.5242], ["O", 0.9474, 0.7273, 0.4571], ["Nb", 0.2215, 0.6882, 0.5323], ["O", 0.5135, 0.7803, 0.9534], ["O", 0.7148, 0.7131, 0.3864], ["O", 0.8008, 0.001, 0.9619], ["Nb", 0.3569, 0.5064, 0.7707], ["O", 0.9866, 0.4095, 0.3886], ["O", 0.3192, 0.6466, 0.7989], ["O", 0.0742, 0.8172, 0.9482], ["O", 0.7174, 0.0805, 0.9027], ["O", 0.6016, 0.7222, 0.7756], ["Nb", 0.4908, 0.4882, 0.8606], ["Nb", 0.9089, 0.2573, 0.8476], ["O", 0.5202, 0.4664, 0.7607], ["O", 0.4883, 0.6354, 0.8842], ["Nb", 0.9294, 0.8762, 0.5409], ["Ti", 0.6151, 0.1914, 0.8861], ["O", 0.598, 0.541, 0.8221], ["O", 0.9326, 0.3297, 0.8017], ["O", 0.3909, 0.4212, 0.8226], ["O", 0.6239, 0.1056, 0.3734], ["O", 0.5847, 0.6248, 0.6602], ["O", 0.0337, 0.6025, 0.9027], ["O", 0.1697, 0.7972, 0.4082], ["O", 0.6405, 0.633, 0.9903], ["O", 0.4151, 0.781, 0.6272], ["O", 0.8765, 0.8835, 0.369], ["O", 0.2029, 0.7474, 0.484], ["Nb", 0.9046, 0.8804, 0.9362], ["Nb", 0.8989, 0.8208, 0.6352], ["O", 0.9132, 0.9529, 0.6566], ["O", 0.4635, 0.1949, 0.9097], ["O", 0.9002, 0.5402, 0.5037], ["O", 0.5652, 0.961, 0.7864], ["O", 0.3665, 0.3812, 0.3732], ["O", 0.2415, 0.7759, 0.6782], ["O", 0.2717, 0.194, 0.8599], ["Nb", 0.6829, 0.445, 0.9297], ["O", 0.6532, 0.7304, 0.4592], ["O", 0.0098, 0.2135, 0.45], ["O", 0.3373, 0.9631, 0.8259]]}, "definitions": "The barrier for holes is the channel's valence edge less the insulator's, and that for electrons is the insulator's conduction edge less the channel's. By our own rule, the glass's valence edge passes over one filled level for every 20 anions, which in oxides usually puts it 0.2 to 0.7 eV under the highest, and with nitrogen can put it further. Its conduction edge passes over up to as many empty levels that are spread over fewer than ten atoms.", "run_times": ["r²SCAN and HSE06 on the channel's crystal in our DFT code (8 atoms): 40 s on 16 vCPUs (AMD EPYC).", "melt, quench and vibrations of the glass with PET-MAD, 6 runs (100 atoms): 1,045 to 1,788 s each on 4 vCPUs (Intel Xeon).", "r²SCAN relaxation of the glass in our DFT code, 6 runs (100 atoms): 202 to 709 s each on 16 vCPUs (AMD EPYC, Intel Xeon).", "levels of the glass in our DFT code, once with HSE06 and twice with dielectric-dependent PBE0, 6 runs (100 atoms): 362 to 829 s each on 16 vCPUs (AMD EPYC, Intel Xeon).", "melt and quench of the insulator on the channel with PET-MAD, 10 runs (218 atoms): 491 to 1,138 s each on 16 vCPUs (AMD EPYC, Intel Xeon).", "r²SCAN relaxation of the stack in our DFT code, 10 runs (218 atoms): 275 to 552 s each on 16 vCPUs (AMD EPYC, Intel Xeon)."]}